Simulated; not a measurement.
{"formula": "BaCu6As4", "space_group": "I4/mmm", "property": "relaxed structure and formation energy", "method": {"name": "r²SCAN", "program": "dft", "known_error": "On compounds other than oxides and halides in our tests, it missed measured formation enthalpies by 0.06 eV per atom and volumes by 1.6% on average. Its competing phases and elements may have used any of our builds. Put on one zero, their energies agreed within 0.13 meV per atom in nine of ten, but about one magnetic run in fifty ended in another state."}, "notes": ["A learned potential took the relaxation's first steps, and DFT finished it. No distortion of lower symmetry was looked for, except any that an order of spins or orbitals brings, so the crystal may be unstable against one.", "The hull is built from a list of measured and predicted phases of these elements, in the same method. Most of those were relaxed by a learned potential and then loosely by DFT, which in a few left the potential's cell as it was.", "In our tests the cohesive energies of 22 transition metals missed by 0.4 eV per atom on average, and a compound carries its elements' errors in proportion.", "The states at the Fermi level are averaged over about 0.1 eV.", "A label such as Cu1 counts that element's sites, in the structure's order.", "The formation energy is relative to bcc Ba, fcc Cu and black As (not its usual form).", "Our list of phases has no other structure of this formula, so none was compared."], "structure": {"cell": {"a": 4.055, "c": 23.917}, "sites": [["Ba", "2a", 0, 0, 0], ["Cu", "4d", 0, 0.5, 0.25], ["Cu", "8g", 0, 0.5, 0.1322], ["As", "4e", 0, 0, 0.1925], ["As", "4e", 0, 0, 0.4219]], "relaxed_in": "r²SCAN", "before_relaxation": {"source": "a calculated one from the Alexandria database", "space_group": "I4/mmm", "cell": {"a": 4.113, "c": 23.838}, "sites": [["Ba", "2a", 0, 0, 0], ["Cu", "4d", 0, 0.5, 0.25], ["Cu", "8g", 0, 0.5, 0.1308], ["As", "4e", 0, 0, 0.1914], ["As", "4e", 0, 0, 0.4241]]}}, "values": {"formation_energy_eV_per_atom": -0.273, "energy_above_hull_meV_per_atom": 42, "cohesive_energy_eV_per_atom": 3.63, "band_gap_eV": 0.0, "states_at_fermi_level_per_eV_per_atom": 0.42, "unenhanced_sommerfeld_coefficient_mJ_per_K2_per_mol_of_atoms": 1.0, "density_g_per_cm3": 6.91, "volume_Å3_per_atom": 17.88, "magnetic_order": "none", "dimensions_of_bonding": 3, "is_polar": false, "nearest_neighbours_Å": {"Cu–As": 2.41, "Ba–As": 3.42}, "neighbours": {"Ba": "8 As at 3.42 Å [BaAs₈ cube]", "Cu1": "4 As at 2.45 Å and 6 Cu (2 at 2.82 and 4 at 2.87 Å) [CuAs₄ tetrahedron]", "Cu2": "4 As (2 at 2.41 and 2 at 2.49 Å) and 5 Cu (1 at 2.82 and 4 at 2.87 Å) [CuAs₄ tetrahedron, angles 108 to 115°]", "As1": "8 Cu (4 at 2.45 and 4 at 2.49 Å)", "As2": "4 Cu at 2.41 Å and 4 Ba at 3.42 Å"}, "shortest_distances_of_other_pairs_Å": {"Ba–Cu": 3.76}, "lowest_mixture_of_other_formulas": [{"formula": "BaCu8As4", "space_group": "I4/m", "share_of_atoms": 0.788, "formation_energy_eV_per_atom": -0.274, "structure_is_from": "the Materials Project"}, {"formula": "BaCu2As4", "space_group": "Fddd", "share_of_atoms": 0.212, "formation_energy_eV_per_atom": -0.471, "structure_is_by_analogy": true}], "energy_above_that_mixture_meV_per_atom": 42}, "notes_on_the_results": {"notes": ["Through its 8 As, Ba shares faces with 4 Ba, edges with 4 Ba and 8 Cu, and corners with 16 Cu. Through its 4 As, Cu1 shares edges with 6 Cu, and corners with 16 Cu (Cu–As–Cu 109 to 179°). Through its 4 As, Cu2 shares edges with 2 Ba and 5 Cu, and corners with 4 Ba and 10 Cu (Cu–As–Cu 109 to 179°).", "The relaxed crystal is itself among the listed phases, one from Alexandria.", "No lower state came from starting with parallel spins."]}, "run_times": {"relaxation_and_ground_state": ["The learned potential PET-MAD, first guess at the structure, which DFT may not use (11 atoms): 20 s on 4 vCPUs (AMD EPYC).", "r²SCAN single point, 5 runs (11 atoms): from 9 s (144 k-points, light settings) to 26 s (576 k-points) on 4 vCPUs (AMD EPYC), summing to 80 s.", "r²SCAN relaxation (11 atoms, 243 k-points, 5 steps): 11 s on 16 vCPUs (AMD EPYC).", "r²SCAN single point with band energies (11 atoms, 256 k-points, bands at 106 k-points): 12 s on 16 vCPUs (AMD EPYC).", "Together these used 13 vCPU-minutes."]}}